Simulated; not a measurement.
{"formula": "La2MgMnC", "space_group": "P4/mmm", "property": "magnetic ground state among collinear orders", "method": {"name": "r²SCAN", "program": "dft", "known_error": "On metals of V to Ni other than oxides and halides in our tests, it told rightly whether a magnet has a net moment or is an antiferromagnet in 82 of 96, made strong magnets' net moments 14% too large on average, and gave moments to 13 of 22 that have no magnetic order. Its competing phases and elements may have used any of our builds. Put on one zero, their energies agreed within 0.13 meV per atom in nine of ten, but about one magnetic run in fifty ended in another state."}, "notes": ["The moments are spins alone, and a site's is that within a sphere whose radius is about 0.4 of its atom's shortest bond.", "Plain r²SCAN's moments in the antiferromagnetic metals that we tested were about right where the measured ones are large, but 1 to 2 μB too high where those are about 2 μB or less. Plain r²SCAN also gives moments, small or large, to many metals that have no magnetic order."], "caution": "Some of these results are doubtful; see the notes after them.", "structure": {"cell": {"a": 5.516, "c": 3.894}, "sites": [["La", "2e", 0, 0.5, 0.5], ["Mg", "1a", 0, 0, 0], ["Mn", "1c", 0.5, 0.5, 0], ["C", "1d", 0.5, 0.5, 0.5]], "relaxed_in": "r²SCAN", "starting_structure": "a calculated one from the Alexandria database"}, "values": {"magnetic_order": "antiferromagnetic", "kind_of_order_is_decided_in_this_method": true, "net_moment_μB_per_formula_unit": 0.0, "site_moments_μB": {"Mn": [2.92, -2.92], "C": [0.27, -0.27]}, "list_of_orders": [{"order": "the ground state's order (spins opposed in none of the Mn–Mn pairs at 3.90 Å and all at 5.51 Å)", "energy_meV_per_magnetic_atom": -76}, {"order": "spins opposed in none of the Mn–Mn pairs at 3.90 Å and 3/4 at 5.51 Å", "energy_meV_per_magnetic_atom": -49}, {"order": "spins opposed in all of the Mn–Mn pairs at 3.90 Å and none at 5.51 Å", "energy_meV_per_magnetic_atom": -46}, {"order": "spins opposed in none of the Mn–Mn pairs at 3.90 Å and half at 5.51 Å", "energy_meV_per_magnetic_atom": -39}, {"order": "parallel spins", "energy_meV_per_magnetic_atom": 0}]}, "ground_state": {"method": "r²SCAN", "program": "dft", "energy_above_hull_meV_per_atom": 45}, "notes_on_the_results": {"notes": ["By their coarse meshes of k-points, the list's energies can be several meV off.", "Spins are parallel out to 3.89 Å, and opposed in all of the Mn–Mn pairs at 5.52 Å and in all at 6.75 Å. The spins form alternating (110) layers, 3.9 Å apart.", "This is the lowest state found from eight collinear starts. The list's distances and energies, per Mn, are from rougher runs with fewer k-points, on the structure relaxed from parallel spins. With the two compared states relaxed and with the full k-points, this state lies 70 meV per Mn below parallel spins. The list leaves out further states, from −4.3 up."]}}